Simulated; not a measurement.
{"formula": "Rb3GdP2S8", "space_group": "P2_1", "property": "electric field gradients and quadrupole couplings", "method": {"name": "r²SCAN+rVV10", "program": "dft", "known_error": "In our tests on 74 crystals, none a known magnet or with a U, 83 quadrupole couplings lay typically 10% from the measured ones, but small ones can be far off, and in four salts with nearly degenerate d orbitals Fe's Mössbauer splittings were mostly 1.6 to 3 times too large."}, "notes": ["The gradients are for atoms at rest. Vzz is the tensor's principal value of largest size. A coupling is the size of eQVzz/h, for the isotope's tabulated quadrupole moment Q (Stone, IAEA, INDC(NDS)-0833, 2021). A site's number counts its element's sites in the structure's order.", "Spin–orbit coupling is left out, which can move the gradients at and beside Gd. In our tests it moved some heavy elements' by next to nothing, and Bi's in Bi₂Se₃ by over half.", "The gradient at Gd is less sure than the known error says: in our tests on three metals, Gd's was 0.4 to 1.6 times the measured one.", "The gradients are those of the magnetic state, whose order, uneven filling of the orbitals or slight distortion can give a site a gradient or an asymmetry that the structure's symmetry forbids. Where it makes a site's atoms differ, the largest is given. An NQR line leaves out the hyperfine field of that order, which would split it.", "The remaining notes are on the crystal's structure and ground state.", "The gap in r²SCAN+rVV10 is typically 20 to 30% too narrow, by our tests.", "r²SCAN+rVV10 can choose the wrong magnetic order, or give one to a crystal that really has none."], "caution": "The crystal's structure or ground state is in some doubt; see the notes after the results.", "structure": {"cell": {"a": 9.548, "b": 6.747, "c": 11.397, "beta": 89.33}, "sites": [["Rb", "2a", 0.0985, -0.0019, 0.3459], ["Rb", "2a", 0.1323, 0.4952, 0.0888], ["Rb", "2a", 0.3453, 0.5, 0.5639], ["Gd", "2a", 0.3897, 0.979, 0.8503], ["P", "2a", 0.1337, 1.0014, 0.6836], ["P", "2a", 0.4069, 0.0185, 0.1589], ["S", "2a", 0.0556, 0.5062, 0.3915], ["S", "2a", 0.155, 0.7517, 0.7869], ["S", "2a", 0.1626, 0.2408, 0.7924], ["S", "2a", 0.2292, 0.9985, 0.0612], ["S", "2a", 0.3067, 0.9982, 0.5769], ["S", "2a", 0.3988, 0.259, 0.2674], ["S", "2a", 0.4323, 0.575, 0.9577], ["S", "2a", 0.4299, 0.7686, 0.2569]], "relaxed_in": "r²SCAN+rVV10", "starting_structure": "a guess, made by putting other elements into another crystal's structure, and relaxing or resizing it with learned potentials"}, "values": {"sites": {"Rb1": {"Vzz_1e21_V_per_m2": 1.57, "asymmetry": 0.37, "Vzz_axis": "towards a neighbouring P", "isotope": "87Rb", "quadrupole_coupling_size_MHz": 5.08, "highest_NQR_line_MHz": 2.6}, "Rb2": {"Vzz_1e21_V_per_m2": 2.46, "asymmetry": 0.49, "Vzz_axis": "at 80° to its shortest bond (to S)", "isotope": "87Rb", "quadrupole_coupling_size_MHz": 7.94, "highest_NQR_line_MHz": 4.12}, "Rb3": {"Vzz_1e21_V_per_m2": -3.97, "asymmetry": 0.5, "Vzz_axis": "towards a neighbouring S", "isotope": "87Rb", "quadrupole_coupling_size_MHz": 12.8, "highest_NQR_line_MHz": 6.68}, "Gd": {"Vzz_1e21_V_per_m2": -10.0, "asymmetry": 0.08, "isotope": "155Gd", "quadrupole_coupling_size_MHz": 308, "highest_NQR_line_MHz": 154}, "P1": {"Vzz_1e21_V_per_m2": -1.32, "asymmetry": 0.26}, "P2": {"Vzz_1e21_V_per_m2": 0.85, "asymmetry": 0.38}, "S1": {"Vzz_1e21_V_per_m2": 18.9, "asymmetry": 0.08, "isotope": "33S", "quadrupole_coupling_size_MHz": 31.7, "highest_NQR_line_MHz": 15.8}, "S2": {"Vzz_1e21_V_per_m2": 17.1, "asymmetry": 0.25, "isotope": "33S", "quadrupole_coupling_size_MHz": 28.8, "highest_NQR_line_MHz": 14.5}, "S3": {"Vzz_1e21_V_per_m2": 17.2, "asymmetry": 0.35, "isotope": "33S", "quadrupole_coupling_size_MHz": 28.9, "highest_NQR_line_MHz": 14.7}, "S4": {"Vzz_1e21_V_per_m2": 18.0, "asymmetry": 0.24, "isotope": "33S", "quadrupole_coupling_size_MHz": 30.1, "highest_NQR_line_MHz": 15.2}, "S5": {"Vzz_1e21_V_per_m2": 17.8, "asymmetry": 0.4, "isotope": "33S", "quadrupole_coupling_size_MHz": 29.9, "highest_NQR_line_MHz": 15.4}, "S6": {"Vzz_1e21_V_per_m2": 18.0, "asymmetry": 0.13, "isotope": "33S", "quadrupole_coupling_size_MHz": 30.1, "highest_NQR_line_MHz": 15.1}, "S7": {"Vzz_1e21_V_per_m2": 17.0, "asymmetry": 0.22, "isotope": "33S", "quadrupole_coupling_size_MHz": 28.5, "highest_NQR_line_MHz": 14.4}, "S8": {"Vzz_1e21_V_per_m2": 18.8, "asymmetry": 0.25, "isotope": "33S", "quadrupole_coupling_size_MHz": 31.5, "highest_NQR_line_MHz": 15.9}}}, "ground_state": {"method": "r²SCAN+rVV10", "program": "dft", "energy_above_hull_meV_per_atom": 0, "magnetic_order": "ferromagnetic", "kind_of_order_is_decided_in_this_method": false}, "notes_on_the_results": {"notes": ["The remaining notes are on the crystal's structure and ground state.", "The magnetic order is undecided, since the lowest states are too close to rank with confidence.", "The gap depends on the order: in r²SCAN+rVV10 and on the same k-points, another state, with opposed spins and no net moment, has a gap that is 0.08 eV wider."]}, "run_times": {"this_property": ["r²SCAN+rVV10 single point with electric field gradients (28 atoms, 60 k-points, spin-polarised): 3.9 min on 16 vCPUs (Intel Xeon)."]}}